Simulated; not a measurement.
{"formula": "Ca2Cu(Te2O4F2)(TeO3)2", "space_group": "P-1", "property": "electric field gradients and quadrupole couplings", "method": {"name": "r²SCAN+U (U = 3 eV on Cu)", "program": "dft", "known_error": "In our tests on 74 crystals, none a known magnet or with a U, 83 quadrupole couplings lay typically 10% from the measured ones, but small ones can be far off, and in four salts with nearly degenerate d orbitals Fe's Mössbauer splittings were mostly 1.6 to 3 times too large."}, "notes": ["The gradients are for atoms at rest. Vzz is the tensor's principal value of largest size. A coupling is the size of eQVzz/h, for the isotope's tabulated quadrupole moment Q (Stone, IAEA, INDC(NDS)-0833, 2021). A site's number counts its element's sites in the structure's order.", "Spin–orbit coupling is left out, which can move the gradients at and beside Te. In our tests it moved some heavy elements' by next to nothing, and Bi's in Bi₂Se₃ by over half.", "The gradients are those of the magnetic state, whose order, uneven filling of the orbitals or slight distortion can give a site a gradient or an asymmetry that the structure's symmetry forbids. Where it makes a site's atoms differ, the largest is given. An NQR line leaves out the hyperfine field of that order, which would split it.", "The remaining notes are on the crystal's structure and ground state.", "In our tests on ten oxides and oxychlorides of divalent Cu, the gap in r²SCAN with a U missed measured ones by 0.4 eV on average, and was from 1.0 too narrow to 0.4 too wide.", "r²SCAN+U can choose the wrong magnetic order, or give one to a crystal that really has none."], "caution": "The crystal's structure or ground state is in some doubt; see the notes after the results.", "structure": {"cell": {"a": 5.374, "b": 7.245, "c": 9.089, "alpha": 66.74, "beta": 77.46, "gamma": 75.79}, "sites": [["Ca", "2i", 0.1852, 0.0946, 0.5881], ["Cu", "1a", 0, 0, 0], ["Te", "2i", 0.3495, 0.5412, 0.6596], ["Te", "2i", 0.3854, 0.169, 0.1246], ["O", "2i", 0.1065, 0.0296, 0.1784], ["O", "2i", 0.1615, 0.7897, 0.5537], ["O", "2i", 0.3241, 0.3999, 0.526], ["O", "2i", 0.3365, 0.0511, 0.8742], ["O", "2i", 0.4299, 0.1495, 0.3273], ["F", "2i", -0.0155, 0.5507, 0.2073]], "relaxed_in": "r²SCAN+U (U = 3 eV on Cu)", "starting_structure": "a calculated one from the Open Quantum Materials Database"}, "values": {"sites": {"Ca": {"Vzz_1e21_V_per_m2": 1.81, "asymmetry": 0.66, "isotope": "43Ca", "quadrupole_coupling_size_MHz": 1.79, "highest_NQR_line_MHz": 0.365}, "Cu": {"Vzz_1e21_V_per_m2": -8.6, "asymmetry": 0.13, "Vzz_axis": "at 88° to its shortest bond (to O)", "isotope": "63Cu", "quadrupole_coupling_size_MHz": 45.7, "highest_NQR_line_MHz": 22.9}, "Te1": {"Vzz_1e21_V_per_m2": -57.5, "asymmetry": 0.61}, "Te2": {"Vzz_1e21_V_per_m2": -45.8, "asymmetry": 0.08}, "O1": {"Vzz_1e21_V_per_m2": 10.7, "asymmetry": 0.4, "isotope": "17O", "quadrupole_coupling_size_MHz": 6.63, "highest_NQR_line_MHz": 1.93}, "O2": {"Vzz_1e21_V_per_m2": 12.1, "asymmetry": 0.12, "isotope": "17O", "quadrupole_coupling_size_MHz": 7.5, "highest_NQR_line_MHz": 2.24}, "O3": {"Vzz_1e21_V_per_m2": 10.5, "asymmetry": 0.59, "isotope": "17O", "quadrupole_coupling_size_MHz": 6.49, "highest_NQR_line_MHz": 1.84}, "O4": {"Vzz_1e21_V_per_m2": 9.97, "asymmetry": 0.68, "isotope": "17O", "quadrupole_coupling_size_MHz": 6.17, "highest_NQR_line_MHz": 1.72}, "O5": {"Vzz_1e21_V_per_m2": 10.8, "asymmetry": 0.19, "isotope": "17O", "quadrupole_coupling_size_MHz": 6.66, "highest_NQR_line_MHz": 1.98}, "F": {"Vzz_1e21_V_per_m2": 11.5, "asymmetry": 0.18}}}, "ground_state": {"method": "r²SCAN+U", "program": "dft", "energy_above_hull_meV_per_atom": 44, "magnetic_order": "antiferromagnetic"}, "notes_on_the_results": {"notes": ["By Löwdin's projections, Cu's d orbitals hold 9.27 electrons, and dxy + dx²−y² − (dxz + dyz)/2 − dz² is −0.63, with z along the axis of Vzz. These counts move charge from anions to cations, so they compare only between sites with like neighbours, and to about 0.03 electron. A positive imbalance makes Vzz more positive, but uneven p orbitals, which aren't counted, often outweigh it.", "The remaining notes are on the crystal's structure and ground state.", "The crystal's relaxation moved far from the starting structure.", "The electrons with a U may settle in several states, and this is the lowest that a search found in this cell."]}, "run_times": {"this_property": ["r²SCAN+U single point with electric field gradients (38 atoms, 60 k-points, spin-polarised): 60 s on 16 vCPUs (AMD EPYC).", "r²SCAN+U single point (38 atoms, 60 k-points, spin-polarised): 87 s on 16 vCPUs (AMD EPYC).", "Together these used 39 vCPU-minutes."]}}